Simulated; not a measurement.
{"formula": "LaSc2Pd4Al", "space_group": "R-3m", "property": "optical response and colour of a metal", "method": {"name": "r²SCAN", "program": "dft", "known_error": "In our tests on 21 metals, its reflectance near 633 nm missed the measured one by 4 percentage points in the median, but by 19 to 28 in copper, TiN and AuAl₂, and in an earlier test by 38 in VN."}, "notes": ["The spectrum is that of independent particles, without local fields or spin–orbit coupling. The free electrons' damping isn't calculated, but taken as 0.1 eV. The transitions between bands are smeared by 0.1 eV, and their lifetimes, which would smooth peaks and dips, are left out.", "A reflectance is a flat surface's at normal incidence, and the colour is that of its mirror reflection in daylight. They and ε are means over polarisations. The film is free-standing and has that mean ε, and the sunlight is AM1.5G. The sphere is far smaller than the wavelength, and a value for a range is a mean over photon energy.", "r²SCAN misplaces the f levels of La, so the transitions from or to them are unreliable.", "The lowest plasmon is taken as the first energy at which ε₁ rises through zero with an ε₂ under 2, or under 5 if that zero is sharp. The strongest peak of energy loss can lie far higher. Over 8 eV ε₁ often grazes zero, so the plasmon can be many eV wide, and another zero could have counted. Its energy hasn't been tested against measurement."], "structure": {"cell": {"a": 4.542, "c": 26.075}, "sites": [["La", "3a", 0, 0, 0], ["Sc", "6c", 0, 0, 0.2361], ["Pd", "6c", 0, 0, 0.1338], ["Pd", "6c", 0, 0, 0.4024], ["Al", "3b", 0, 0, 0.5]], "relaxed_in": "r²SCAN", "starting_structure": "a calculated one from the Alexandria database"}, "values": {"unscreened_plasma_energy_of_free_electrons_eV": 2.86, "polarisation_of_plasmon_and_onset": "none, as they are those of the mean ε", "lowest_plasmon_eV": 12.08, "interband_onset_eV": null, "reflectance_percent": {"450 nm": 40, "550 nm": 47, "633 nm": 63, "650 nm": 66}, "permittivity_at_633_nm": {"ε1": -8.1, "ε2": 9.9}, "interband_ε2": {"0.5 eV": 73, "0.75 eV": 61, "1 eV": 54, "1.25 eV": 37, "1.5 eV": 25, "2 eV": 9.3, "3 eV": 8.7, "5 eV": 8.6}, "plasmonic_quality_−ε1/ε2_at_633_nm": 0.82, "colour_CIELAB": {"L*": 76, "a*": 4, "b*": 10, "C*": 11}, "sunlight_absorbed_by_an_opaque_piece_percent": 39, "daylight_through_a_10_nm_film_percent": 40, "width_of_hyperbolic_range_eV": 0.0, "absorption_of_a_small_sphere_in_water_um2_per_um3": {"400 to 700 nm": 24, "700 to 1350 nm": 4.4}, "mean_interband_ε2_from_800_to_2500_nm": 49}, "ground_state": {"method": "r²SCAN", "program": "dft", "energy_above_hull_meV_per_atom": 56, "magnetic_order": "none"}, "notes_on_the_results": {"notes": ["The free electrons' plasma energy is 2.86 eV (2.8 across c and 2.9 along c). The mean ε₁ first rises through zero at 0.48 eV, but with an ε₂ of 81 that is too damped to count as a plasmon. The lowest zero that is sharp, or has little loss, is the plasmon at 12.08 eV.", "Up to 8 eV, the mean ε₂ of the transitions between bands has a local peak of 11 at 5.4 eV. It is already over 1 at 0.3 eV, the lowest energy that is looked at, so no onset is given. A clear window, in which it stays under 1 just above the plasmon, is looked for only where the plasmon lies under 5 eV.", "At 633 nm, by axis, ε is −6.5 + 10i across c and −11 + 9.7i along c. Depending on the polarisation, it reflects 59% across c and 71% along c, a contrast of 11 points by the unrounded values.", "The absorption of a small sphere of it in water has no strong, clear peak between 0.5 and 5 eV. The sphere's plasmon needs ε₁ near −3.5 and a small ε₂.", "From 3.81 eV to 4.77 eV, ε₁ is negative for one polarisation and positive for another, and that is the widest of several such stretches. But to count as hyperbolic it has to be larger in size than ε₂ in both, and no such range is 0.05 eV wide. Within that stretch it comes nearest at 4.08 eV, where ε is 2.7 + 8.9i across c and −1.9 + 7.9i along c."]}, "run_times": {"this_property": ["r²SCAN single point with independent-particle optics (8 atoms, 400 k-points, 143 bands, k·p interpolation between the k-points): 72 s on 4 vCPUs (AMD EPYC)."]}}